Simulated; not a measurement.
{"formula": "Sr6IrAu", "space_group": "C2/m", "property": "Bader charges", "method": {"name": "r²SCAN+rVV10, with Bader's analysis of the density", "program": "our DFT code", "known_error": "In our tests on over 100 crystals, our DFT code's and VASP's mean charges of an element differed by 0.01 e in the median, and by about 0.3 e at most, in perchlorates, where our DFT code's match a calculation with all the electrons."}, "notes": ["Sites are numbered by element in the order of the structure's list, and are given only where an element's atoms differ by 0.05 e or more.", "A Bader charge is not an oxidation state: in a salt it's usually smaller, and in an alloy it also counts how the atoms share the space.", "Our own script averages the atoms' charges, and gives any maximum of the density on a bond between two like atoms of a non-metal or metalloid to those atoms.", "Electrons between the atoms, as in an electride, count as an atom's unless the density has a maximum there.", "The values leave out spin–orbit coupling."], "values": {"mean_charges_e": {"Sr": 0.86, "Ir": -3.02, "Au": -2.15}, "charges_of_unlike_sites_e": {"Sr1": 0.72, "Sr2": 0.93}, "mean_basin_volumes_Å3": {"Sr": 36.9, "Ir": 63.5, "Au": 58.8}}, "structure": {"cell": {"a": 7.482, "b": 12.894, "c": 7.465, "beta": 107.25}, "sites": [["Sr", "4i", 0.2471, 0, 0.7628], ["Sr", "8j", 0.2319, 0.1582, 0.2416], ["Ir", "2a", 0, 0, 0], ["Au", "2d", 0, 0.5, 0.5]], "relaxed_in": "r²SCAN+rVV10", "starting_structure": "a calculated one from the Alexandria database"}, "ground_state": {"method": "r²SCAN+rVV10", "program": "our DFT code", "energy_above_hull_meV_per_atom": 29, "magnetic_order": "none"}, "run_times": {"this_property": ["Our DFT code, r²SCAN+rVV10 single point with Bader charges (8 atoms, 288 k-points): 16 s on 16 vCPUs (AMD EPYC)."]}}